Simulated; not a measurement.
{"formula": "K2S", "space_group": "P6_3/mmc", "property": "phonon spectrum", "method": {"name": "harmonic phonons by finite displacements in r²SCAN+rVV10", "program": "Our DFT code for the forces and phonopy 4.13 for the interpolation, with our own scripts for the force constants and sums", "known_error": "In our tests of r²SCAN, 11 of 136 crystals with a measured structure had an imaginary mode, and in 7 crystals whose lowest mode was at 20i to 73i cm⁻¹, VASP's lay within 9 cm⁻¹ of it."}, "notes": ["The force constants are from frozen waves at 12 distinct wavevectors, on a superlattice that is at least 20 Å across.", "The LO–TO splitting is from Born charges and ε∞ found by perturbation theory in our DFT code with r²SCAN.", "The optical frequencies at Γ are without the shift of the longitudinal modes.", "The zone's boundary is listed only where a wave doubles the cell.", "The dispersion's lines are in the reciprocal axes of the conventional cell, and run from Γ up to the wave that doubles the primitive cell. A point with * is interpolated, which is least sure for the lowest branches, and can make a real mode imaginary. At ζ = 0 the longitudinal modes have their shift for that direction.", "A negative frequency is an imaginary one.", "The remaining notes are on the crystal's structure and ground state.", "A real form can lie above another if it is made at high pressure or temperature. DFT can also misrank two forms, as r²SCAN puts rutile above anatase, and hcp Co above bcc.", "The gap in r²SCAN+rVV10 is typically 20 to 30% too narrow, by our tests."], "caution": "Some of these results are doubtful; see the notes after them.", "values": {"has_imaginary_modes": true, "most_imaginary_frequency_cm-1": -44, "most_imaginary_at": "M", "highest_frequency_cm-1": 273, "optical_frequencies_at_gamma_cm-1": [62, 71, 71, 85, 96, 105, 105, 107, 107, 150, 155, 216, 216, 217, 217], "highest_longitudinal_frequency_at_gamma_cm-1": 273, "frequencies_at_zone_boundary_cm-1": {"M": [-44, 48, 66, 72, 72, 75, 98, 105, 110, 121, 127, 130, 166, 173, 214, 215, 216, 217], "L": [23, 23, 50, 50, 100, 100, 106, 106, 112, 112, 122, 122, 178, 178, 208, 208, 216, 216], "A": [54, 54, 54, 54, 71, 71, 105, 105, 105, 105, 108, 108, 184, 184, 217, 217, 217, 217]}, "dispersion_cm-1": {"(ζ, 0, 0)": {"ζ = 0": [0, 0, 0, 62, 71, 71, 85, 96, 105, 105, 107, 138, 150, 155, 217, 217, 217, 273], "ζ = 1/8*": [15, 23, 42, 56, 64, 71, 94, 95, 96, 113, 116, 136, 149, 152, 216, 216, 217, 268], "ζ = 1/4": [18, 30, 49, 70, 72, 78, 86, 96, 105, 119, 123, 141, 144, 153, 211, 216, 217, 256], "ζ = 3/8*": [-36, 43, 61, 72, 75, 77, 97, 99, 110, 118, 128, 133, 151, 174, 202, 215, 217, 238], "ζ = 1/2": [-44, 48, 66, 72, 72, 75, 98, 105, 110, 121, 127, 130, 166, 173, 214, 215, 216, 217]}, "(ζ, ζ, 0)": {"ζ = 0": [0, 0, 0, 62, 71, 71, 85, 96, 105, 105, 107, 138, 150, 155, 217, 217, 217, 273], "ζ = 1/6*": [18, 40, 40, 68, 80, 80, 87, 97, 106, 122, 132, 138, 141, 155, 209, 216, 216, 251], "ζ = 1/4": [-30, 29, 59, 74, 76, 89, 91, 104, 107, 128, 138, 142, 147, 176, 195, 214, 216, 230], "ζ = 1/3*": [-22, -22, 64, 76, 81, 81, 101, 101, 116, 116, 146, 146, 169, 169, 201, 201, 216, 221], "ζ = 1/2": [-44, 48, 66, 72, 72, 75, 98, 105, 110, 121, 127, 130, 166, 173, 214, 215, 216, 217]}, "(0, 0, ζ)": {"ζ = 0": [0, 0, 0, 71, 71, 81, 85, 105, 105, 107, 107, 150, 155, 199, 217, 217, 217, 217], "ζ = 1/8*": [16, 16, 22, 70, 70, 83, 84, 105, 105, 107, 107, 143, 162, 197, 217, 217, 217, 217], "ζ = 1/4": [30, 30, 42, 67, 67, 82, 88, 105, 105, 107, 107, 132, 170, 194, 217, 217, 217, 217], "ζ = 3/8*": [44, 44, 59, 62, 62, 78, 97, 105, 105, 106, 106, 120, 177, 189, 217, 217, 217, 217], "ζ = 1/2": [54, 54, 54, 54, 71, 71, 105, 105, 105, 105, 108, 108, 184, 184, 217, 217, 217, 217]}}, "density_of_states": {"bin_width_cm-1": 20, "percent_of_modes": [1, 5, 6, 10, 14, 14, 13, 6, 5, 1, 16, 4, 1, 0], "percent_imaginary": 3.7}, "mean_frequency_cm-1": null, "zero_point_energy_meV_per_atom": null, "vibrational_entropy_J_per_K_mol_atoms": null, "isochoric_heat_capacity_J_per_K_mol_atoms": null}, "structure": {"cell": {"a": 5.24, "c": 6.962}, "sites": [["K", "2a", 0, 0, 0], ["K", "2c", "1/3", "2/3", 0.25], ["S", "2d", "1/3", "2/3", 0.75]], "relaxed_in": "r²SCAN+rVV10", "starting_structure": "a calculated one from the Materials Project"}, "ground_state": {"method": "r²SCAN+rVV10", "program": "our DFT code", "energy_above_hull_meV_per_atom": 41, "magnetic_order": "none"}, "notes_on_the_results": {"notes": ["There are imaginary modes at 5 of the 12 wavevectors that were calculated. The lowest calculated mode is 44i cm⁻¹ at M. It has 100% of its kinetic energy on K. K moves furthest. So the crystal would distort at 0 K, unless zero-point motion prevents it. Heat can make such a structure stable, which harmonic phonons can't show.", "The sums over the modes don't count as values, since they need every mode to be real. With every imaginary mode, which is 3.7% of all, taken as a real one of the same size, the sums over the zone give a mean frequency of 124 cm⁻¹, a zero-point energy of 23.0 meV per atom, and at 298 K an entropy of 42.4 and a heat capacity of 24.0 J/(K·mol of atoms).", "The remaining notes are on the crystal's structure and ground state.", "The crystal lies 41 meV per atom above another structure of this formula, a measured one (COD 1011375) in space group Fm-3m."]}, "run_times": {"this_property": ["Our DFT code, r²SCAN+rVV10 single point, 7 runs (6 atoms, 192 k-points): 7 to 22 s each on 4 vCPUs (Intel Xeon), summing to 2.1 min.", "Our DFT code, r²SCAN+rVV10 single point, 38 runs: from 6 s (12 atoms, 96 k-points) to 44 s (24 atoms, 48 k-points) on 16 vCPUs, summing to 13 min.", "Our DFT code, r²SCAN DFPT permittivity and Born charges with their ground state (6 atoms, 100 k-points, further k-points of its own for the field's response): 16 s on 4 vCPUs (Intel Xeon).", "phonopy, phonon spectrum and thermal properties from given force constants (6 atoms): 1 s on 4 vCPUs (AMD EPYC).", "phonopy, phonon density of states from given force constants (6 atoms): 2 s on 4 vCPUs (AMD EPYC).", "phonopy, phonon dispersion from given force constants (6 atoms): 1 s on 4 vCPUs (AMD EPYC).", "Together these used 3.5 vCPU-hours."]}}